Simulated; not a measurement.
{"material": "amorphous SiO₂/largely crystalline HfO₂ with an oxide layer of 50% V and 50% Y, at 3.6×10¹⁴ cations/cm²", "family": "thinner and thicker dipole layers between amorphous silica and largely crystalline hafnia", "design": {"dopant": "V", "codopant": "Y", "share": 50, "cations": 4}, "added_cations_1e14_per_cm2": {"V": 1.81, "Y": 1.81}, "method": "Learned potentials made this structure. NEP89 quenched the two films, and PET-MAD relaxed them, and then, with every mass set to 25 u, melted the middle of the stack at 5000 K, held it at 3200 K for 4.5 ps, cooled it to 1400 K in 9 ps and then to 100 K, and relaxed it. r²SCAN at 500 eV (PAW, Γ point, dipole correction) then relaxed it for up to 12 steps, towards 0.12 eV/Å. Atoms tagged 0 stayed where the potentials put them, and those tagged 2 moved as one body. The undoped stacks' and crystalline oxides' values were calculated beforehand in the DFT code, with the same PAW files. A threshold shift is the vacuum step of a blank, which is the same stack with a layer of HfO₂, less this stack's. The blank's layer has as many cations as this one. What HSE06 adds to the blank is taken from a blank with eight. No cell was tested for whether bonds still join the silica to the hafnia.", "check_against_measurements": "At this dose the method failed its check. With La, Al and Y, mean shifts from the blank were 0.165 V off, where predicting no shift gives 0.166, though the three came out in the measured order. From the stack with no layer, which wasn't the check's zero, they were 0.05 V off. The measured values were interpolated or scaled from other doses, and the other elements and quantities are unchecked at this one. No measured shift was compared for V. Measured with Y alone, in other stacks: −0.14 V for 0.1 nm of its oxide, and −0.22 V for 0.7 nm (Zheng et al., IEEE Transactions on Electron Devices, 2022).", "limits": "There is no silicon channel, gate metal or fixed charge, and the layer was put at the interface by hand. The potentials have no explicit long-range electrostatics. PET-MAD's energies favour large dipoles more than r²SCAN's do, so it probably exaggerates differences between layers. The slab's free faces can set its gap. The melt's height is fixed by an assumed volume for each oxide, which the added thickness mostly repeats.", "note": "This is one small glass. Its step scatters from glass to glass by 0.6 to 1.2 V, depending on the layer, so only the mean of many is a prediction. A state's shares are as the DFT code divides it among the atoms, and another division would give other shares.", "zero_of_the_shifts": "The blank only adds HfO₂ to HfO₂, which should shift nothing, yet its vacuum step lies 0.21 ± 0.05 V from that of the stack with no layer, for an unknown cause. So the zero of these shifts is unsure by about that much, and those from the blank were mostly more negative than the measured ones. This layer's mean shift is negative from the blank and positive from the stack with no layer, so the calculation doesn't show which way it moves a threshold.", "threshold_shift_of_all_cells_V": {"mean": -0.202, "standard_error": 0.075, "cells": 128, "mean_from_the_stack_with_no_layer": 0.011}, "r2SCAN": {"vacuum_step_hafnia_less_silica_eV": -2.066, "slab_gap_eV": 2.603, "highest_filled_state_shares": {"O": 0.92, "Si": 0.01, "Hf": 0.06, "Y": 0.01, "V": 0.0}, "lowest_empty_state_shares": {"O": 0.3, "Si": 0.0, "Hf": 0.04, "Y": 0.0, "V": 0.67}, "threshold_shift_V": 0.405, "largest_force_left_eV_per_angstrom": 0.074, "dopants": {"V": {"effective_coordination_number": 3.75, "oxygen_bond_angstrom": 1.721, "share_of_its_oxygens_on_Si": 0.25, "share_of_its_oxygens_on_Hf": 0.62}, "Y": {"effective_coordination_number": 4.64, "oxygen_bond_angstrom": 2.243, "share_of_its_oxygens_on_Si": 0.38, "share_of_its_oxygens_on_Hf": 0.62}}, "Si_O_Si_bridges": 44, "oxygens_on_one_Si": 8, "O_O_bonds": 0}, "structure_from_the_learned_potentials": {"cell_angstrom": [10.5, 10.5, 28.0], "elements": "O Si O O O O Si O O O Si O O O Si O O Si O Si O Si O O O Si O Si Si O Si Si O O O O Si O O O O O Si O O O O O Si Si Si Si O O O O O O O O Si O O Si Si Si O O Si O Si O O Hf O Hf Hf Hf Hf O Hf O Hf Hf O O Hf O Hf O Hf O Hf O O Hf O O O Hf O Hf O O O O O O O O O O Hf O O O O O O O O O O O Hf Hf Hf O Hf O O Hf O O O O Hf O Hf O Hf O O O O O O O O Y O V V O Y O", "tags": "010100001001101001000101011101000010001111011110110101011011111010010011112211221221121212112222111112212221122121222111122212211112121112222121111111111111", "positions_angstrom": [[2.121, 7.28, 5.136], [6.522, 9.302, 9.686], [10.264, 1.556, 7.871], [6.475, 4.2, 13.394], [2.691, 8.242, 7.625], [8.355, 8.876, 6.69], [4.831, 10.38, 6.019], [0.05, 10.174, 5.91], [9.021, 0.678, 10.5], [6.27, 8.581, 8.258], [0.687, 0.964, 6.647], [0.196, 0.267, 14.075], [1.334, 2.455, 9.863], [10.127, 7.461, 5.507], [1.254, 7.832, 11.159], [0.096, 8.623, 7.923], [5.405, 4.219, 6.286], [5.956, 5.439, 9.963], [1.073, 3.748, 7.476], [0.381, 2.865, 8.63], [3.674, 9.359, 5.441], [8.442, 4.127, 9.916], [3.021, 3.514, 5.613], [7.96, 8.794, 10.314], [0.8, 4.905, 5.152], [4.45, 7.912, 11.457], [9.196, 8.675, 14.858], [6.864, 3.542, 12.014], [0.868, 6.426, 5.719], [6.928, 1.92, 11.738], [1.425, 3.586, 5.9], [3.498, 0.993, 8.242], [4.831, 1.484, 5.545], [4.603, 10.494, 7.612], [6.618, 0.407, 9.529], [6.742, 6.724, 6.528], [9.913, 8.779, 6.46], [4.023, 2.496, 7.844], [3.352, 0.911, 9.848], [3.172, 2.911, 11.76], [5.262, 9.069, 10.679], [2.552, 4.425, 17.117], [6.857, 8.356, 6.772], [5.804, 4.102, 10.855], [0.764, 6.785, 12.328], [9.898, 4.012, 9.265], [7.576, 5.483, 9.588], [1.055, 6.288, 7.338], [2.913, 3.433, 13.299], [9.198, 10.107, 14.1], [1.317, 7.613, 8.228], [9.124, 9.654, 11.088], [0.813, 2.128, 5.497], [0.126, 9.007, 11.034], [2.126, 0.716, 7.39], [2.792, 0.399, 14.409], [1.554, 2.621, 13.771], [6.137, 9.443, 5.776], [7.732, 2.752, 9.358], [1.28, 7.092, 9.731], [1.54, 0.977, 13.555], [0.738, 5.713, 15.161], [4.055, 3.077, 14.386], [5.452, 5.758, 6.899], [7.574, 1.447, 10.302], [3.242, 7.932, 6.108], [4.287, 6.706, 6.292], [5.155, 6.545, 10.867], [4.372, 2.923, 6.301], [5.309, 5.519, 8.506], [2.405, 1.776, 10.862], [8.674, 9.779, 12.62], [7.392, 3.162, 16.37], [7.818, 7.981, 16.06], [2.593, 3.309, 20.843], [4.343, 4.723, 21.329], [6.069, 3.255, 18.742], [9.588, 3.049, 18.736], [4.343, 9.97, 21.342], [6.097, 5.835, 21.049], [6.166, 8.902, 18.699], [9.592, 3.306, 20.847], [0.843, 4.721, 21.329], [4.087, 5.788, 17.492], [6.195, 7.929, 15.073], [2.593, 0.583, 21.046], [0.826, 0.454, 17.576], [4.342, 8.597, 22.814], [0.784, 5.618, 17.245], [7.839, 3.348, 22.802], [2.823, 8.631, 18.665], [7.694, 5.865, 15.622], [9.594, 2.055, 22.431], [2.592, 8.557, 20.859], [4.34, 3.351, 22.8], [0.844, 9.969, 21.342], [2.175, 1.813, 16.933], [6.898, 9.676, 16.988], [0.791, 4.411, 19.058], [9.43, 8.523, 18.758], [0.861, 9.529, 19.172], [7.845, 4.721, 21.332], [0.843, 6.155, 22.86], [9.513, 9.901, 17.276], [4.344, 0.912, 22.859], [6.09, 3.311, 20.845], [6.091, 8.558, 20.859], [2.807, 5.083, 13.316], [7.606, 1.891, 18.6], [0.844, 0.911, 22.861], [0.846, 3.35, 22.8], [9.508, 4.5, 17.195], [2.593, 7.302, 22.438], [4.534, 2.345, 17.76], [7.849, 6.155, 22.863], [9.593, 0.578, 21.051], [6.095, 0.584, 21.049], [7.895, 4.364, 19.098], [10.181, 7.206, 17.518], [0.888, 1.824, 19.095], [7.664, 7.509, 18.133], [9.594, 5.833, 21.045], [9.591, 8.555, 20.858], [4.343, 6.156, 22.858], [8.031, 0.879, 16.805], [7.842, 9.969, 21.344], [6.094, 2.059, 22.43], [4.129, 6.37, 15.654], [2.57, 3.06, 18.595], [7.885, 9.776, 19.359], [4.387, 9.875, 19.241], [2.594, 2.06, 22.428], [4.667, 7.6, 18.195], [2.592, 5.835, 21.044], [4.229, 4.417, 19.241], [2.287, 6.766, 18.103], [3.862, 1.669, 15.793], [7.844, 0.91, 22.864], [9.595, 7.301, 22.438], [0.843, 8.596, 22.814], [6.095, 7.304, 22.44], [4.697, 7.819, 13.042], [7.838, 8.595, 22.816], [8.245, 0.658, 14.868], [6.027, 4.958, 17.514], [2.39, 9.61, 17.035], [8.38, 4.037, 11.54], [1.723, 0.765, 11.942], [5.041, 0.213, 15.655], [5.56, 6.002, 14.1], [2.834, 8.216, 11.333], [1.599, 6.339, 13.837], [7.742, 4.71, 16.861], [9.817, 1.839, 17.104], [4.101, 8.909, 14.984], [2.203, 7.763, 14.311]]}, "structure_after_r2SCAN": {"cell_angstrom": [10.5, 10.5, 28.0], "elements": "O Si O O O O Si O O O Si O O O Si O O Si O Si O Si O O O Si O Si Si O Si Si O O O O Si O O O O O Si O O O O O Si Si Si Si O O O O O O O O Si O O Si Si Si O O Si O Si O O Hf O Hf Hf Hf Hf O Hf O Hf Hf O O Hf O Hf O Hf O Hf O O Hf O O O Hf O Hf O O O O O O O O O O Hf O O O O O O O O O O O Hf Hf Hf O Hf O O Hf O O O O Hf O Hf O Hf O O O O O O O O Y O V V O Y O", "tags": "010100001001101001000101011101000010001111011110110101011011111010010011112211221221121212112222111112212221122121222111122212211112121112222121111111111111", "positions_angstrom": [[2.121, 7.28, 5.136], [6.586, 9.316, 9.66], [10.264, 1.556, 7.871], [6.58, 4.116, 13.424], [2.691, 8.242, 7.625], [8.355, 8.876, 6.69], [4.831, 10.38, 6.019], [0.05, 10.174, 5.91], [9.064, 0.698, 10.508], [6.27, 8.581, 8.258], [0.687, 0.964, 6.647], [0.339, 0.09, 14.097], [1.317, 2.423, 9.872], [10.127, 7.461, 5.507], [1.325, 7.863, 11.142], [0.096, 8.623, 7.923], [5.405, 4.219, 6.286], [5.977, 5.447, 9.956], [1.073, 3.748, 7.476], [0.381, 2.865, 8.63], [3.674, 9.359, 5.441], [8.466, 4.137, 9.9], [3.021, 3.514, 5.613], [8.036, 8.812, 10.255], [0.8, 4.905, 5.152], [4.517, 7.95, 11.448], [9.345, 8.462, 14.775], [6.917, 3.515, 12.01], [0.868, 6.426, 5.719], [6.95, 1.905, 11.698], [1.425, 3.586, 5.9], [3.498, 0.993, 8.242], [4.831, 1.484, 5.545], [4.603, 10.494, 7.612], [6.678, 0.416, 9.47], [6.742, 6.724, 6.528], [9.913, 8.779, 6.46], [4.023, 2.496, 7.844], [3.361, 0.892, 9.843], [3.171, 2.875, 11.74], [5.356, 9.095, 10.689], [2.72, 4.164, 17.073], [6.857, 8.356, 6.772], [5.84, 4.133, 10.893], [0.846, 6.869, 12.359], [9.92, 4.027, 9.261], [7.593, 5.492, 9.586], [1.055, 6.288, 7.338], [2.94, 3.362, 13.286], [9.343, 9.924, 14.072], [1.317, 7.613, 8.228], [9.202, 9.658, 11.038], [0.813, 2.128, 5.497], [0.213, 9.044, 10.96], [2.126, 0.716, 7.39], [2.924, 0.3, 14.39], [1.627, 2.506, 13.812], [6.137, 9.443, 5.776], [7.756, 2.764, 9.34], [1.327, 7.088, 9.733], [1.644, 0.867, 13.564], [0.805, 5.599, 15.153], [4.131, 3.016, 14.315], [5.452, 5.758, 6.899], [7.616, 1.447, 10.271], [3.242, 7.932, 6.108], [4.287, 6.706, 6.292], [5.207, 6.564, 10.876], [4.372, 2.923, 6.301], [5.309, 5.519, 8.506], [2.401, 1.738, 10.85], [8.789, 9.688, 12.587], [7.566, 2.98, 16.362], [7.983, 7.787, 16.02], [2.766, 3.012, 20.835], [4.516, 4.426, 21.321], [6.239, 3.041, 18.722], [9.754, 2.789, 18.719], [4.516, 9.674, 21.334], [6.27, 5.538, 21.04], [6.332, 8.62, 18.688], [9.765, 3.009, 20.839], [1.016, 4.424, 21.321], [4.267, 5.536, 17.438], [6.36, 7.762, 15.028], [2.766, 0.286, 21.038], [0.996, 0.202, 17.549], [4.515, 8.3, 22.806], [0.958, 5.368, 17.219], [8.012, 3.051, 22.794], [2.991, 8.361, 18.641], [7.918, 5.681, 15.641], [9.767, 1.758, 22.423], [2.765, 8.26, 20.851], [4.512, 3.054, 22.792], [1.017, 9.672, 21.334], [2.372, 1.546, 16.948], [7.006, 9.443, 16.985], [0.984, 4.138, 19.05], [9.603, 8.278, 18.746], [1.031, 9.276, 19.148], [8.018, 4.424, 21.324], [1.015, 5.858, 22.852], [9.646, 9.628, 17.243], [4.516, 0.615, 22.851], [6.263, 3.014, 20.837], [6.263, 8.262, 20.851], [2.791, 5.007, 13.284], [7.769, 1.659, 18.59], [1.016, 0.614, 22.853], [1.019, 3.053, 22.792], [9.697, 4.249, 17.203], [2.766, 7.005, 22.43], [4.731, 2.178, 17.681], [8.021, 5.858, 22.854], [9.766, 0.281, 21.043], [6.268, 0.287, 21.04], [8.07, 4.129, 19.094], [10.383, 6.944, 17.561], [1.049, 1.557, 19.077], [7.843, 7.27, 18.083], [9.767, 5.536, 21.036], [9.764, 8.258, 20.849], [4.516, 5.859, 22.85], [8.169, 0.637, 16.812], [8.014, 9.672, 21.336], [6.266, 1.762, 22.421], [4.335, 6.103, 15.613], [2.726, 2.824, 18.58], [8.05, 9.51, 19.348], [4.556, 9.593, 19.238], [2.767, 1.763, 22.42], [4.832, 7.356, 18.127], [2.765, 5.538, 21.036], [4.391, 4.153, 19.234], [2.476, 6.494, 18.077], [4.015, 1.594, 15.728], [8.016, 0.613, 22.856], [9.768, 7.004, 22.43], [1.016, 8.3, 22.806], [6.268, 7.007, 22.432], [4.768, 7.844, 13.031], [8.011, 8.298, 22.808], [8.383, 0.431, 14.884], [6.208, 4.76, 17.53], [2.572, 9.347, 17.015], [8.42, 4.022, 11.522], [1.775, 0.707, 11.944], [5.23, 0.167, 15.596], [5.646, 5.951, 13.963], [2.908, 8.244, 11.3], [1.648, 6.282, 13.845], [7.924, 4.518, 16.873], [9.973, 1.573, 17.099], [4.287, 8.84, 15.014], [2.398, 7.597, 14.41]]}, "run_times": ["melt and quench of 2 cells with the learned potential PET-MAD, 64 runs (156 atoms): 1,928 to 7,287 s each on 4 vCPUs (AMD EPYC, Intel Xeon).", "r²SCAN relaxation, 128 runs (156 atoms): 80 to 894 s each on 16 vCPUs (AMD EPYC, Intel Xeon).", "HSE06 single point, 4 runs (156 atoms): 507 to 569 s each on 16 vCPUs (AMD EPYC)."]}